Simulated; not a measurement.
{"formula": "BaAuSi", "space_group": "P-6m2", "property": "plasma frequency and Fermi velocity", "method": {"name": "r²SCAN", "program": "The DFT code and BoltzTraP2 26.3.1", "known_error": "In our tests on 28 metals, its plasma frequencies missed the measured ones by 13% in the median and were mostly too high, most of all in the magnets Fe and FeSn, at 1.7 and 2.6 times the measured."}, "notes": ["BoltzTraP2 interpolated the bands from 189 irreducible k-points. The sums over the Fermi surface are at 300 K, without spin–orbit coupling. The plasma frequency is Drude's, unscreened. All electrons are taken to have one mean free path λ, which isn't calculated. Correlations that make electrons heavier are left out."], "caution": "The crystal's structure or ground state is in some doubt; see the notes after the results.", "values": {"plasma_frequency_eV": 4.5, "rms_fermi_velocity_1e5_m_per_s": 5.8, "resistivity_times_mean_free_path_1e-16_ohm_m2": 17.1, "lowest_plasma_frequency_eV": 1.35, "highest_plasma_frequency_eV": 5.43, "resistivity_times_mean_free_path_along_best_axis_1e-16_ohm_m2": 12.3, "resistivity_times_mean_free_path_along_worst_axis_1e-16_ohm_m2": 84.2}, "structure": {"cell": {"a": 4.332, "c": 5.023}, "sites": [["Ba", "1a", 0, 0, 0], ["Au", "1d", "1/3", "2/3", 0.5], ["Si", "1f", "2/3", "1/3", 0.5]], "relaxed_in": "r²SCAN", "starting_structure": "a calculated one from the Materials Project"}, "ground_state": {"method": "r²SCAN", "program": "dft", "energy_above_hull_meV_per_atom": 48, "magnetic_order": "none"}, "notes_on_the_results": {"notes": ["The plasma frequency is 5.43 eV in the ab plane and 1.35 along c, with a root mean square of 4.50. On their own k-mesh, these sums have 0.63 states per eV and atom at the Fermi level.", "The resistivity times λ is 12.3 × 10⁻¹⁶ Ω m² in the ab plane and 84.2 along c, with a harmonic mean of 17.1.", "The remaining notes are on the crystal's structure and ground state.", "Another structure of this formula, one from Alexandria in space group P2_13, lies 35 meV per atom below the crystal."]}, "run_times": {"this_property": ["r²SCAN single point with band energies, 3 runs (3 atoms, 648 k-points): from 20 s (bands at 320 k-points) to 21 s (bands at 189 k-points) on 4 vCPUs (Intel Xeon), summing to 62 s.", "BoltzTraP2, band interpolation and Boltzmann transport, 2 runs (3 atoms, 2 bands): 8 s (80 irreducible k-points) and 8 s (189 irreducible k-points) on 4 vCPUs (AMD EPYC).", "Together these used 5.2 vCPU-minutes."]}}